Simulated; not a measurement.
{"formula": "Fe2RhPt", "space_group": "Cmmm", "property": "magnetic moments under pressure", "method": {"name": "r²SCAN, from cells of slightly less and more volume with the shape and atoms relaxed, at 0 K", "program": "dft", "known_error": "In our tests of r²SCAN on three strongly magnetic metals, the net moment's fall with pressure was within 12% of the measured one in two of them, but three times too small in YFe₂, and in 29 crystals whose d ln m/d ln V was 1 or more, another meta-GGA found no magnetic order in half, and typically differed by a factor of two in the rest."}, "notes": ["The values leave out spin–orbit coupling.", "The remaining notes are on the crystal's structure and ground state.", "r²SCAN puts the magnetic metals Cr, Fe and Co too low in energy beside many of their compounds, so one that has been made can seem unstable, most of all where that element is among its competing phases.", "r²SCAN can give a metal moments that are too large, or that the real one lacks, and can choose the wrong order."], "structure": {"cell": {"a": 5.584, "b": 6.949, "c": 2.791}, "sites": [["Fe", "4e", 0.25, 0.25, 0], ["Rh", "2c", 0.5, 0, 0.5], ["Pt", "2d", 0, 0, 0.5]], "relaxed_in": "r²SCAN", "starting_structure": "a calculated one from the Alexandria database"}, "values": {"log_moment_slope_with_log_volume": 0.48, "hydrostatic_bulk_modulus_GPa": 213}, "ground_state": {"method": "r²SCAN", "program": "dft", "energy_above_hull_meV_per_atom": 33, "magnetic_order": "antiferromagnetic"}, "notes_on_the_results": {"notes": ["With 2% less and more volume (steps of 0.02 in ln V), and the shape and atoms relaxed, in the same magnetic order, the pressure changes by +4.46 and −4.06 GPa, which is a bulk modulus of 213 GPa. Each 1% of volume changes a by 0.38%, b by 0.23% and c by 0.39%.", "The integral of the spin density's size, which is 1.79 μB per atom, changes by −0.98% when squeezed and by +0.93% when stretched, so d ln m/d ln V is 0.48."]}, "run_times": {"this_property": ["r²SCAN relaxation in a fixed cell, 8 runs (8 atoms, 810 k-points, spin-polarised, 1 step): 16 to 33 s each on 16 vCPUs (Intel Xeon), summing to 2.9 min."]}}